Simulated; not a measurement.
{"formula": "Sr2Cu15Ga2", "space_group": "R-3m", "property": "orbital make-up of the electronic states", "method": {"name": "r²SCAN, with Löwdin's projections of the states", "program": "our DFT code", "known_error": "In our tests on 61 crystals, our DFT code and VASP agreed within 0.05 eV on a centre and 1 point on a share nine times in ten, but another choice of orbitals often changes a share by 10 to 60% of itself, and typically moves a centre by 0.1 eV, or by 0.3 for an early metal's d and 0.7 for a metal's p."}, "notes": ["Our DFT code projects the states on free atoms' orbitals, made orthogonal by Löwdin's method, and our own script averages over energy, so counts and shares are approximate.", "A shell's centre is the mean energy of the middle 80% of its filled states, over all its element's atoms, and its marks are the means around their 10% and 90% points. Its count includes its share of the bonds, so a formally empty shell has one too.", "Energies are from the Fermi level, and states are counted down to −12 eV, or −17 for Ga 4s and Ga 4p. A shell may have gaps between its marks, so its centre is a mean and needn't be a level. Weight in a distant band can pull a mark far out, and the centre too.", "Densities of states are of both spins, and are converged to about 5%, except beside narrow peaks and in dips. Those at the Fermi level are averaged over about 0.1 eV, so beside a steep edge they take in its tail.", "The empty d shell of Sr is projected on for the shares, and not for the counts.", "The d shell of Sr is wide enough to take in part of the neighbours' states, so its weight at the Fermi level can be too high."], "caution": "Some of these results are doubtful; see the notes after them.", "values": {"filled_shells": {"Cu 3d": {"electrons_per_atom": 9.8, "centre_eV": -3.08, "lower_mark_eV": -4.4, "upper_mark_eV": -2.0}, "Ga 4s": {"electrons_per_atom": 1.4, "centre_eV": -6.47, "lower_mark_eV": -9.8, "upper_mark_eV": -1.2}, "Ga 4p": {"electrons_per_atom": 2.7, "centre_eV": -3.93, "lower_mark_eV": -7.3, "upper_mark_eV": -0.4}}, "states_at_the_fermi_level_per_eV_per_atom": 0.4, "mean_states_per_eV_per_atom_in_ranges_from_the_fermi_level": {"−1.5 to 0 eV": 0.36, "−0.3 to 0 eV": 0.36, "0 to 0.3 eV": 0.41, "0 to 1.5 eV": 0.37}, "shares_at_the_fermi_level_percent": {"Cu 3d": 23, "Ga 4p": 20, "Sr 4d": 13, "Ga 4s": 2, "the rest": 42}, "states_at_the_fermi_level_per_eV_per_atom_of_its_element": {"Sr 4d": 0.51, "Cu 3d": 0.12, "Ga 4s": 0.064, "Ga 4p": 0.77}}, "structure": {"cell": {"a": 8.675, "c": 12.613}, "sites": [["Sr", "6c", 0, 0, 0.3495], ["Cu", "9d", 0.5, 0, 0.5], ["Cu", "18f", 0.2924, 0, 0], ["Cu", "18h", 0.1623, 0.8377, 0.1772], ["Ga", "6c", 0, 0, 0.1001]], "relaxed_in": "r²SCAN", "starting_structure": "a calculated one from the Alexandria database"}, "ground_state": {"method": "r²SCAN", "program": "our DFT code", "energy_above_hull_meV_per_atom": 66, "magnetic_order": "none"}, "notes_on_the_results": {"notes": ["Within 1.5 eV of the Fermi level the density of states, per eV and atom and averaged over about 0.1 eV, is highest (0.47) at −1.45 eV. Within 1.5 eV of the Fermi level it is lowest (0.29) at −0.60 eV.", "The rest of the states lies in shells that aren't named, such as most elements' outer s, or in no orbital, as between the atoms. At the Fermi level it is so large that the named shells are a poor description. Most metals' empty p shells aren't projected on, so their neighbours' counts and shares take in part of that weight."]}, "run_times": {"this_property": ["Our DFT code, r²SCAN single point with density of states, 2 runs (19 atoms, 6×6×6 k-mesh, 10×10×10 k-mesh for the density of states): 66 to 79 s each on 16 vCPUs (Intel Xeon).", "Of these, the runs added for the analysis of the shells (methods run: r²SCAN) used 21 vCPU-minutes.", "Of these, the runs added for the analysis of the Fermi level (methods run: r²SCAN) used 18 vCPU-minutes.", "A calculation may also rest on runs that weren't added for it."]}}